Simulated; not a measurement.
{"material": "Ga0.75Sc0.25N with Y on 2.08% of the cation sites, stress-free", "wanted": "its permittivity, stiffness and piezoelectric constants", "series": ["Wurtzites with 1 Y on cation sites, in a cell of 48 formula units, stress-free: the host changes", "Ga0.75Sc0.25N with 1 X on cation sites, in a cell of 48 formula units, stress-free: the element X changes", "Ga0.75Sc0.25N with n Y on cation sites, in a cell of 48 formula units, stress-free: the number n changes"], "method": "Plane-wave PAW DFT in our DFT code, at 0 K, in a neutral periodic cell of 48 formula units, Ga35Sc12YN48, with a smooth cutoff centred at 570 eV (510 in HSE06). Structures were searched with the learned potential PET-MAD, and relaxed on the forces of r²SCAN+rVV10. The cations are in one fixed quasi-random arrangement. The cell's a and c are relaxed, and it keeps its hexagonal shape. Values in r²SCAN, PBEsol, LDA and HSE06 are each relaxed again in that functional, on its own lattice. Gaps are between the last filled and the first empty level on four k-points that include Γ, after a search for lower electronic states. Optical permittivities and Born charges are by perturbation theory, on k-points that our DFT code refines. The ions' harmonic response, the stiffness and the Berry phases are by finite differences on a shifted 2×2×2 k-mesh, and in HSE06 on those four points.", "definitions": "Permittivities are relative and at fixed strain, stiffnesses are at fixed field, and piezoelectric constants are the proper ones. All are those of one domain, with no part from moving walls, hopping defects or a change of phase. Axis 3 is c, from a cation to the anion that it bonds along c, and the tensors are averaged about it. d33f = e33/C33 and e31f = e31 − e33·C13/C33 are a clamped film's, kt² = e33²/(e33² + ε₀·ε33·C33), and the sound speed is the longitudinal one at open circuit. The effective polar frequency is that at which one vibration with all the Born charges' strength would give the ions' part of the permittivity. The shifts are means along axis 3, for a field or a strain along it, and linearity is tested only there. Coordinations are Hoppe's effective ones.", "known_errors": ["Mean errors of r²SCAN+rVV10 against measurements at room temperature, with marks that were set beforehand: undoped wurtzites' stiffness, 5% on 15 values (mark 10%); undoped wurtzites' piezoelectric constants, 17% on 6 values (mark 20%); undoped wurtzites' static permittivity, 8% on 5 values (mark 15%); d33 in wurtzite alloys other than AlScN, 57% on 4 values (mark 30%), which misses; their gain in d33, 37% on 6 changes with doping (mark 50%); wurtzites' optical permittivity, 12% on 11 values (mark 10%) and 37% on 5 changes with doping (mark 50%), which misses.", "For GaN alone, the sizes were off by these amounts: static permittivity +0 to +1% (2 values); stiffness −2 to +5% (5 values); optical permittivity +1% (1 value).", "Most alloys' measured values are films' or resonators', and laboratories differ by up to about half, so that error may not all be the method's. Strained films, GaN's piezoelectric constants and hosts other than AlN, GaN and ZnO weren't checked against measurements.", "Against denser k-meshes, in three alloys, the semilocal permittivities, stiffnesses and e33 moved by 0.2% at most, and the shears' e by under 2%.", "In 8 polar cells VASP, along our DFT code's patterns of shifts, differed on average by 12.6% in the ions' part of ε33, 1.2% in e33 and 0.3% in C33.", "In 12 nitride alloys, the standard deviation between two or three quasi-random arrangements was 0 to 8% in e33, 1 to 12% in d33f and 0 to 5% in ε33."], "phases": {"wurtzite": {"static_permittivity_33": {"r²SCAN+rVV10": 12.79, "r²SCAN": 12.85, "PBEsol": 13.52, "LDA": 13.15, "HSE06": 12.39}, "static_permittivity_11": {"r²SCAN+rVV10": 10.53, "r²SCAN": 10.6, "PBEsol": 11.13, "LDA": 10.81, "HSE06": 10.18}, "optical_permittivity_33": {"r²SCAN+rVV10": 5.86, "r²SCAN": 5.84, "PBEsol": 6.39, "LDA": 6.27, "HSE06": 5.47}, "optical_permittivity_11": {"r²SCAN+rVV10": 5.72, "r²SCAN": 5.71, "PBEsol": 6.21, "LDA": 6.11, "HSE06": 5.34}, "e33_C_per_m2": {"r²SCAN+rVV10": 1.6, "r²SCAN": 1.51, "PBEsol": 1.56, "LDA": 1.67, "HSE06": 1.53}, "e31_C_per_m2": {"r²SCAN+rVV10": -0.53, "r²SCAN": -0.5, "PBEsol": -0.52, "LDA": -0.56, "HSE06": -0.5}, "e15_C_per_m2": {"r²SCAN+rVV10": -0.29, "r²SCAN": -0.27, "PBEsol": -0.28, "LDA": -0.31, "HSE06": -0.27}, "d33_pm_per_V": {"r²SCAN+rVV10": 9.9, "r²SCAN": 9.1, "PBEsol": 10.3, "LDA": 10.7, "HSE06": 9.1}, "d31_pm_per_V": {"r²SCAN+rVV10": -4.0, "r²SCAN": -3.7, "PBEsol": -4.1, "LDA": -4.3, "HSE06": -3.6}, "d15_pm_per_V": {"r²SCAN+rVV10": -3.7, "r²SCAN": -3.4, "PBEsol": -3.8, "LDA": -4.0, "HSE06": -3.3}, "d33f_pm_per_V": {"r²SCAN+rVV10": 6.18, "r²SCAN": 5.82, "PBEsol": 6.39, "LDA": 6.49, "HSE06": 5.84}, "e31f_C_per_m2": {"r²SCAN+rVV10": -1.28, "r²SCAN": -1.18, "PBEsol": -1.26, "LDA": -1.37, "HSE06": -1.19}, "thickness_coupling_kt2_percent": {"r²SCAN+rVV10": 8.0, "r²SCAN": 7.2, "PBEsol": 7.7, "LDA": 8.5, "HSE06": 7.5}, "C33_GPa": {"r²SCAN+rVV10": 259, "r²SCAN": 259, "PBEsol": 245, "LDA": 257, "HSE06": 262}, "C11_GPa": {"r²SCAN+rVV10": 294, "r²SCAN": 292, "PBEsol": 279, "LDA": 296, "HSE06": 299}, "C12_GPa": {"r²SCAN+rVV10": 141, "r²SCAN": 136, "PBEsol": 134, "LDA": 145, "HSE06": 137}, "C13_GPa": {"r²SCAN+rVV10": 121, "r²SCAN": 117, "PBEsol": 116, "LDA": 125, "HSE06": 118}, "C44_GPa": {"r²SCAN+rVV10": 78, "r²SCAN": 79, "PBEsol": 73, "LDA": 76, "HSE06": 82}, "sound_speed_along_c_km_per_s": {"r²SCAN+rVV10": 7.26, "r²SCAN": 7.25, "PBEsol": 7.05, "LDA": 7.16, "HSE06": 7.3}, "gap_eV": {"r²SCAN+rVV10": 2.8, "r²SCAN": 2.81, "PBEsol": 2.36, "LDA": 2.56, "HSE06": 3.59}, "lattice_constants_A": {"r²SCAN+rVV10": [3.28, 5.202], "r²SCAN": [3.286, 5.217], "PBEsol": [3.281, 5.205], "LDA": [3.251, 5.157], "HSE06": [3.286, 5.211]}, "what_explains_them_in_r²SCAN+rVV10": {"c_over_a": 1.586, "mean_u": 0.3842, "least_and_most_buckling_of_a_column_A": [0.47, 0.66], "volume_per_cation_site_A3": 24.23, "density_g_per_cm3": 5.341, "by_element": {"Ga": {"coordination": 4.0, "bond_A": 1.957, "bader_charge_e": 1.65, "born_charge_11_33_e": [2.7, 2.79], "shift_against_N_pm_per_MV_per_cm": 0.27, "shift_against_N_pm_per_percent_of_strain": 0.83}, "Sc": {"coordination": 4.0, "bond_A": 2.077, "bader_charge_e": 1.89, "born_charge_11_33_e": [3.02, 3.31], "shift_against_N_pm_per_MV_per_cm": 0.42, "shift_against_N_pm_per_percent_of_strain": 2.3}, "Y": {"coordination": 4.0, "bond_A": 2.197, "bader_charge_e": 1.97, "born_charge_11_33_e": [3.25, 3.46], "shift_against_N_pm_per_MV_per_cm": 0.48, "shift_against_N_pm_per_percent_of_strain": 2.78}, "N": {"coordination": 3.9, "bond_A": 1.983, "bader_charge_e": -1.71, "born_charge_11_33_e": [-2.79, -2.93]}}, "largest_shear_stress_that_the_held_shape_leaves_GPa": 0.3, "effective_polar_frequency_11_33_per_cm": [538, 472], "ions'_part_of_the_permittivity_33": {"linear": 6.93, "between fields of ±1 MV/cm": 6.94}, "with_the_ions_clamped": {"e33_C_per_m2": -0.88, "C33_GPa": 375}, "ions'_part_of_e33_C_per_m2": {"linear": 2.48, "between strains of ±0.5%": 2.47}}}}, "changes": {"from": "GaN with Sc on 25% of the cation sites, stress-free", "the wurtzite phase's static permittivity along c": {"r²SCAN+rVV10": 0.29, "r²SCAN": 0.28, "PBEsol": 0.31, "LDA": 0.33, "HSE06": 0.26, "methods_agree_on_the_sign": "yes"}, "the wurtzite phase's e33, in C/m²": {"r²SCAN+rVV10": 0.08, "r²SCAN": 0.08, "PBEsol": 0.08, "LDA": 0.09, "HSE06": 0.08, "methods_agree_on_the_sign": "yes"}, "the wurtzite phase's d33 with its plane clamped, in pm/V": {"r²SCAN+rVV10": 0.54, "r²SCAN": 0.52, "PBEsol": 0.61, "LDA": 0.62, "HSE06": 0.51, "methods_agree_on_the_sign": "yes"}, "the wurtzite phase's thickness coupling kt², in %": {"r²SCAN+rVV10": 0.8, "r²SCAN": 0.8, "PBEsol": 0.9, "LDA": 1.0, "HSE06": 0.8, "methods_agree_on_the_sign": "yes"}, "the wurtzite phase's C33, in GPa": {"r²SCAN+rVV10": -10, "r²SCAN": -11, "PBEsol": -11, "LDA": -12, "HSE06": -11, "methods_agree_on_the_sign": "yes"}}, "r²SCAN+rVV10_structure_of_the_wurtzite_phase": {"cell_A": [[9.839, 0.0, 0.0], [0.0, 11.361, 0.0], [0.0, 0.0, 10.404]], "fractional_positions": {"Ga": "0.9988 0.0043 0.0005; 0.1640 0.2500 0.0012; 0.9996 0.1635 0.2509; 0.1632 0.4068 0.2489; 0.9947 0.0008 0.5011; 0.1565 0.2521 0.5017; 0.9956 0.1686 0.7517; 0.1618 0.4149 0.7527; 0.9985 0.4926 0.9965; 0.1619 0.9217 0.2537; 0.9957 0.4968 0.5092; 0.1597 0.7526 0.5126; 0.9923 0.6640 0.7524; 0.1611 0.9225 0.7484; 0.3329 0.1729 0.2602; 0.5020 0.4127 0.2548; 0.5077 0.2497 0.5016; 0.3331 0.4970 0.0051; 0.5017 0.7486 0.9960; 0.5058 0.9210 0.2546; 0.5091 0.7512 0.5037; 0.5028 0.9147 0.7471; 0.8347 0.2476 0.0000; 0.6667 0.1634 0.2562; 0.6723 0.9986 0.5038; 0.8341 0.2491 0.5036; 0.6736 0.1648 0.7487; 0.8350 0.4155 0.7531; 0.6661 0.5018 0.9985; 0.8329 0.7514 0.9970; 0.8321 0.9235 0.2525; 0.6752 0.5015 0.5042; 0.8335 0.7509 0.5074; 0.6741 0.6698 0.7526; 0.8387 0.9172 0.7497", "Sc": "0.1637 0.7535 0.9819; 0.3307 0.0013 0.0083; 0.5025 0.2537 0.0013; 0.3330 0.9964 0.4840; 0.3295 0.1643 0.7396; 0.5046 0.4181 0.7430; 0.3357 0.6739 0.2452; 0.3286 0.4966 0.4879; 0.3359 0.6660 0.7415; 0.6715 0.9959 0.9949; 0.8306 0.4070 0.2470; 0.6638 0.6713 0.2454", "Y": "0.0022 0.6680 0.2484", "N": "0.9993 0.0019 0.1902; 0.1660 0.2437 0.1912; 0.9968 0.1645 0.4396; 0.1497 0.4117 0.4363; 0.9977 0.0052 0.6886; 0.1519 0.2542 0.6884; 0.9990 0.1690 0.9406; 0.1674 0.4150 0.9415; 0.0053 0.4838 0.1811; 0.1763 0.7681 0.1788; 0.9988 0.6637 0.4624; 0.1498 0.9111 0.4411; 0.9987 0.4989 0.6975; 0.1544 0.7552 0.7041; 0.9878 0.6568 0.9431; 0.1586 0.9293 0.9342; 0.3339 0.0055 0.2168; 0.5013 0.2476 0.2033; 0.3313 0.1803 0.4505; 0.5144 0.4143 0.4453; 0.3332 0.9875 0.6857; 0.5115 0.2433 0.6894; 0.3274 0.1716 0.9403; 0.4999 0.4259 0.9420; 0.3314 0.4899 0.1995; 0.5001 0.7646 0.1830; 0.3321 0.6791 0.4521; 0.5159 0.9120 0.4412; 0.3226 0.4924 0.6852; 0.5147 0.7521 0.6899; 0.3411 0.6594 0.9446; 0.4968 0.9095 0.9342; 0.6662 0.0034 0.1960; 0.8322 0.2345 0.1877; 0.6704 0.1638 0.4446; 0.8345 0.4145 0.4481; 0.6711 0.9988 0.6937; 0.8338 0.2510 0.6913; 0.6752 0.1687 0.9351; 0.8304 0.4132 0.9429; 0.6581 0.4967 0.1857; 0.8256 0.7667 0.1823; 0.6716 0.6655 0.4462; 0.8340 0.9154 0.4420; 0.6808 0.5075 0.6919; 0.8350 0.7535 0.6945; 0.6689 0.6675 0.9423; 0.8466 0.9124 0.9355"}}, "run_times": ["one phase's search with PET-MAD, and its r²SCAN+rVV10 relaxations in our DFT code, 2 runs (96 atoms): 121 to 182 s each on 8 vCPUs (AMD EPYC).", "r²SCAN+rVV10 relaxations and responses to fields and strains, for 1 phase, in our DFT code (96 atoms): 143 s on one H200.", "the phases relaxed again in r²SCAN, in our DFT code, with steps from PET-MAD (96 atoms): 75 s on 8 vCPUs (AMD EPYC).", "r²SCAN relaxations and responses to fields and strains, for 1 phase, in our DFT code (96 atoms): 87 s on one H200.", "the phases relaxed again in PBEsol, in our DFT code, with steps from PET-MAD (96 atoms): 49 s on 8 vCPUs (AMD EPYC).", "PBEsol relaxations and responses to fields and strains, for 1 phase, in our DFT code (96 atoms): 86 s on one H200.", "the phases relaxed again in LDA, in our DFT code, with steps from PET-MAD (96 atoms): 64 s on 8 vCPUs (AMD EPYC).", "LDA relaxations and responses to fields and strains, for 1 phase, in our DFT code (96 atoms): 67 s on one H200.", "HSE06 relaxations and responses to fields and strains, for 1 phase, in our DFT code (96 atoms): 201 s on one H200."]}